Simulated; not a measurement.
{"formula": "SrGa2Ge2O8", "space_group": "P2_1/c", "property": "point defect", "of": {"defect": "O vacancy", "site": ["O", "4e", 0.0166, 0.0789, 0.3089]}, "method": {"name": "DD-RSH-CAM supercell at one k-point, with the atoms held where r²SCAN left them after a search in PBEsol, and corrected for its size", "program": "VASP 6.6.1, with our DFT code for the band gap and the permittivities, and pydefect 0.10.1 for the correction", "known_error": "Seven anion vacancies' levels were 0.2 eV from measured ones on average."}, "notes": ["Only the nearest neighbours are listed, so longer bonds may be left out.", "In our tests on nine oxides of Zn, Cd or main-group metals, DD-RSH-CAM's gap was always wider than the measured one, by 0.7 eV on average. So this gap may be too wide, and levels may lie nearer one edge or both than is given.", "The remaining notes are on the crystal's structure and ground state.", "The gap in r²SCAN is typically 20 to 30% too narrow, by our tests."], "caution": "Some of these results are doubtful; see the notes after them.", "values": {"host_band_gap_eV": 7.6, "stable_charges": [2, 0], "further_charges_may_be_stable": true, "transition_levels": [{"charges": "+2/0", "above_valence_band_eV": 4.14, "below_conduction_band_eV": 3.46}]}, "structure": {"cell": {"a": 8.592, "b": 9.694, "c": 9.214, "beta": 90.51}, "sites": [["Sr", "4e", 0.2499, 0.0869, 0.1152], ["Ga", "4e", 0.069, 0.6934, 0.0532], ["Ga", "4e", 0.4329, 0.0762, 0.7348], ["Ge", "4e", 0.0618, 0.0799, 0.7428], ["Ge", "4e", 0.4411, 0.6986, 0.0575], ["O", "4e", 0.0166, 0.0789, 0.3089], ["O", "4e", 0.0666, 0.6271, 0.6183], ["O", "4e", 0.0697, 0.1976, 0.6001], ["O", "4e", 0.2448, 0.075, 0.8292], ["O", "4e", 0.2614, 0.6348, 0.0022], ["O", "4e", 0.4243, 0.1981, 0.5843], ["O", "4e", 0.433, 0.6296, 0.6174], ["O", "4e", 0.4809, 0.0917, 0.3055]], "relaxed_in": "r²SCAN", "starting_structure": "a measured one from the Crystallography Open Database"}, "ground_state": {"method": "r²SCAN", "program": "our DFT code", "energy_above_hull_meV_per_atom": 0, "magnetic_order": "none"}, "notes_on_the_results": {"notes": ["Charges from +2 to 0 were calculated, in a supercell of 104 atoms whose images lie 12.5 Å apart. There, at one mean-value k-point, away from Γ, VASP relaxed ten defect structures with PBEsol, and then, with r²SCAN, the best at each charge that the defect held. A relaxation stops, often at its first step in the second functional, once it is predicted to gain under 4 meV more in the first or 8 meV in the second, and that gain is counted. One that runs out of steps may have up to 50 meV left. The size correction (after Kumagai and Oba) uses a static permittivity of 7.0 to 7.6 by axis. Of three sites it is on the one that is lowest at a charge of +2, by 1.18 and 1.39 eV in PBEsol. Its other charges were started only there, and on another site its levels may differ. Of the eight sites that O has, only three were calculated.", "VASP then ran DD-RSH-CAM on three of the defect's structures and on the perfect cell, with the atoms held. Those are the states that were stable in r²SCAN or might become so, and the hybrid hasn't tested any other charge. The valence-band top is the perfect cell's highest level, moved by r²SCAN's step from its k-point to the true top, and the gap of 7.6 eV is DD-RSH-CAM's by our DFT code. DD-RSH-CAM's share of exact exchange falls from 100% at short range to 35% at long range, which is the inverse of the crystal's electronic permittivity, and is half way between at 0.4 Å.", "As the Fermi level rises through the gap, the defect's charge goes from +2 to 0. (+2/0) lies 4.14 eV above the valence-band top and 3.46 eV below the conduction-band bottom. It takes more than one electron at once (negative U), and there the charge +1 lies 0.87 eV higher. No negative state was found to be stable in the gap.", "Counting from the valence-band top, the study from r²SCAN's energies, in HSE06's gap of 5.1 eV, has (+2/0) at 2.31 eV. That puts (+2/0) 2.84 eV below HSE06's conduction-band bottom.", "At a charge of +2, one Ga atom nearby moves 1.5 Å away from the site, and then has 4 O at 1.79 to 2.00 Å. At a charge of 0, its nearest Ge (at first 1.74 Å away) moves about 0.3 Å inwards, and its nearest Ga (at first 1.85 Å away) moves about 0.2 Å inwards.", "At a charge of 0, DD-RSH-CAM leaves a force of 1.3 eV/Å, net of any in the perfect cell, on an atom, so that state might gain up to some tenths of an eV by relaxing.", "No run was made at a negative charge, since the search stops where PBEsol shows no level of the defect's own for more electrons, so such a state isn't ruled out."]}, "run_times": {"this_property": ["Our DFT code, r²SCAN DFPT permittivity and Born charges with their ground state (52 atoms, 16 k-points, further k-points of its own for the field's response): 74 s on 16 vCPUs (AMD EPYC).", "Our DFT code, RPA@r²SCAN dielectric matrix at one q-point with its ground state (52 atoms, 1 k-point, 3,201 empty bands, 100 eV screening cutoff): 3.0 min on 16 vCPUs (AMD EPYC).", "Our DFT code, DD-RSH-CAM single point (52 atoms, 8 k-points): 3.3 min on 32 vCPUs (AMD EPYC).", "Our DFT code, r²SCAN single point (52 atoms, 16 k-points): 18 s on 16 vCPUs (AMD EPYC).", "Our DFT code, HSE06 single point (52 atoms, 8 k-points): 2.4 min on 32 vCPUs (AMD EPYC).", "Our DFT code, r²SCAN single point with band energies (52 atoms, 36 k-points, bands at 4 k-points): 25 s on 16 vCPUs (AMD EPYC).", "Our DFT code, r²SCAN DFPT Γ-point phonons, permittivity and Born charges with their ground state (52 atoms, 16 k-points, further k-points of its own for the field's response): 5.2 min on 16 vCPUs (AMD EPYC).", "pydefect, finite-size charge corrections, 10 runs: 2 to 3 s each on 4 vCPUs (AMD EPYC), summing to 22 s.", "Its runs, timed or not, include those on the perfect crystal, and the semilocal search for the defect's structures."]}}